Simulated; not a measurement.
{"material": "Co₂Si on CdZnTe₂(110)", "family": "semiconductors under one contact", "design": {"semiconductor": "CdZnTe2", "face": "(110)", "contact": "Co2Si"}, "name": "Co₂Si on CdZnTe₂(110)", "semiconductor": "CdZnTe2", "semiconductor_face": "(110)", "contact": "Co2Si", "contact_structure": "Co₂Si type", "contact_space_group": "Pnma", "spin": "collinear, started from parallel moments", "terminating_element": null, "segregated_element": null, "method": "Periodic cells of alternating semiconductor and contact, each with two interfaces and its own orientation of the contact, which takes the strain. The learned potential PET-MAD chose each cell's endings and arrangement. Our DFT code then relaxed all but the semiconductor's middle in r²SCAN (PAW, 480 eV). A barrier joins r²SCAN's Fermi level to the bulk's HSE06 band edges through the electrostatic potential in that middle, with spin–orbit coupling in the valence edge. It and the interface energy are means of the cell's two interfaces. The interface energy is against the bulk semiconductor and the strained contact, whose strain energy is r²SCAN's, at the chemical potentials given, which are in the middle of any range that is left free, and against the pure element for any added atoms. What any stress in that crystal adds to their difference is taken out. The comparison with measurements doesn't test that strain energy. The interface energy with no reservoir has each cell at the potentials that favour it least, of those that the two crystals allow with the difference between the two mixed elements held as given. A relaxation has settled once its forces are under 0.12 eV/Å and the next step promises under 0.03 eV, or once they are under 0.35 eV/Å and two steps have gained under 0.03 eV.", "check_against_measurements": {"summary": "The calculated electron barriers were compared with 84 published values, for cleanly laid metals and a few silicides on 16 semiconductors, and their difference between two semiconductors under one contact was 0.42 eV off (root mean square), or 0.38 eV without two partly finished cases. Diamond, SiC, GaN and ZnO were then set aside, as their barriers had been 0.6 to 1.2 eV off in separate checks of changing the contact, and on the other eleven it was 0.30 eV off, against 0.58 eV for predicting none, with barriers that were 0.16 eV too low on average, and nearly 0.4 eV on ZnS, ZnTe and CdTe. The difference between two contacts on one III–V crystal was worse than predicting none, and so was that between two nitrides or other such compounds on Si or Ge. On Ge, counting a later comparison, six of the seven contacts that were calculated under 0.35 eV measure 0.49 to 0.60. The ordered alloys, InAs, GaSb, AlSb, AlP, BP, BAs, BeTe, CdSe, the polar faces of CdS, compound contacts on any of these but Si and Ge, hole barriers, interface energies and the effect of changing the face are unchecked.", "properties": {"electron barrier": {"bar": "missed, with an error in a change of 0.42 eV, against a bar of 0.40 and 1.50 for predicting no change, once two partly finished cases are counted", "least_change_taken_as_resolved": "0.45 eV"}}, "failed": {"a barrier's change between two contacts on one III–V crystal": "an error in a change of 0.22 eV, against a bar of 0.40 and 0.17 for predicting no change", "a barrier's change between two nitrides or other such compounds on Si or Ge": "an error in a change of 0.36 eV, against a bar of 0.40 and 0.26 for predicting no change"}}, "notes": ["with one cell, the barrier is that of the arrangement found, and another search could give a different one", "every interface is clean and at 0 K; the search lets the outer 3 to 4 Å of each crystal mix, which for a reactive metal can take up most or all of the contact, as that may be only 11 Å thick", "the search is short and can miss the lowest arrangement, and the barriers have no image lowering or band bending", "the k-mesh is shifted to leave out the zone's centre, so states at a band's very edge aren't sampled; a negative barrier means that the Fermi level lies in the band, and its size is rough", "VASP supplied the band edges' small steps from the k-mesh to the true extrema, and the spin–orbit shift", "the two mixed elements' chemical potentials differ as the energies of formation of CdTe and ZnTe do, or as nearly as the contact allows", "CdZnTe₂ is an ordered crystal, which stands for the alloy with equal parts", "a parent compound's calculated gap is 0.2 to 0.4 eV too narrow, so this crystal's is probably narrower than the real alloy's"], "electron_barrier_eV": 0.36, "hole_barrier_eV": 1.11, "hse06_band_gap_eV": 1.48, "interface_energy_J_per_m2": 1.63, "interface_energy_with_no_reservoir_J_per_m2": 1.74, "values_are": "means over the cells", "cells_without_a_result": 0, "barrier_standard_error_eV": 0.16, "barrier_standard_error_is": "from the difference between a cell's two interfaces", "chemical_potentials_against_the_elements_eV": {"Cd": -0.56, "Zn": -0.56, "Te": -0.56, "Co": -0.25, "Si": -0.5}, "cells": [{"contact_face": "(001)", "contact_strains_percent": [7.0, -1.2], "area_angstrom2": 57.0, "formula": "Cd12Co59Si31Te26Zn14", "electron_barrier_eV": 0.36, "hole_barrier_eV": 1.11, "interface_energy_J_per_m2": 1.63, "rough_electron_barriers_at_the_semiconductors_upper_and_lower_faces_from_the_field_in_its_middle_eV": [0.53, 0.2], "k_mesh": [4, 4, 1], "largest_force_eV_per_angstrom": 0.104, "relaxation_settled": true, "thickest_mixed_layer_angstrom": 0.0, "contact_atoms": 90, "contact_atoms_over_3.6_angstrom_from_the_semiconductors": 66, "structure_from_the_learned_potential": {"lattice_angstrom": [[0.0, 6.376, 0.0], [-8.936, 0.0, 0.0], [-0.84, 1.237, 45.861]], "species": ["Co", "Co", "Co", "Si", "Si", "Si", "Co", "Co", "Co", "Co", "Co", "Co", "Si", "Si", "Si", "Co", "Co", "Zn", "Te", "Zn", "Te", "Te", "Te", "Cd", "Cd", "Zn", "Te", "Zn", "Te", "Te", "Cd", "Te", "Cd", "Zn", "Te", "Zn", "Te", "Te", "Cd", "Te", "Cd", "Zn", "Te", "Zn", "Te", "Te", "Cd", "Te", "Cd", "Zn", "Te", "Zn", "Te", "Te", "Cd", "Te", "Cd", "Zn", "Te", "Zn", "Te", "Cd", "Te", "Te", "Cd", "Te", "Te", "Zn", "Zn", "Si", "Co", "Co", "Co", "Si", "Si", "Si", "Co", "Co", "Co", "Co", "Co", "Co", "Si", "Si", "Si", "Co", "Co", "Co", "Co", "Co", "Co", "Si", "Si", "Si", "Co", "Co", "Co", "Co", "Co", "Co", "Si", "Si", "Si", "Co", "Co", "Co", "Co", "Co", "Co", "Si", "Si", "Si", "Co", "Co", "Co", "Co", "Co", "Co", "Si", "Si", "Si", "Co", "Co", "Co", "Co", "Co", "Co", "Si", "Si", "Si", "Co", "Co", "Co", "Co", "Co", "Co", "Si", "Si", "Si", "Co", "Co", "Co"], "cartesian_positions_angstrom": [[-4.136, 1.896, -16.281], [-1.16, 3.976, -16.247], [-7.088, 6.068, -16.237], [-2.784, 6.337, -15.956], [-8.776, 2.087, -15.877], [-5.761, 4.18, -15.895], [-0.552, 6.304, -15.23], [-6.493, 2.046, -15.132], [-3.595, 4.186, -15.121], [-5.036, 0.001, -14.762], [-2.052, 2.173, -14.651], [-8.133, 4.248, -14.541], [-1.515, 4.361, -14.102], [-4.299, 2.065, -14.101], [-7.186, 6.354, -14.059], [-2.721, 6.225, -13.74], [-8.555, 1.699, -13.657], [-4.632, 5.034, -12.856], [-6.782, 3.093, -12.774], [-0.169, 5.772, -12.584], [-1.697, 1.593, -12.25], [-4.436, 4.974, -10.093], [-8.944, 4.974, -10.043], [-2.24, 3.269, -9.929], [-6.682, 3.33, -9.798], [-4.447, -0.011, -7.799], [-6.701, 1.417, -7.815], [-8.964, 0.013, -7.785], [-2.244, 1.465, -7.811], [-4.468, 4.912, -5.585], [-6.702, 3.188, -5.585], [-8.936, 4.912, -5.585], [-2.234, 3.188, -5.585], [-4.468, 0.0, -3.351], [-6.702, 1.464, -3.351], [-8.936, 0.0, -3.351], [-2.234, 1.464, -3.351], [-4.468, 4.912, -1.117], [-6.702, 3.188, -1.117], [-8.936, 4.912, -1.117], [-2.234, 3.188, -1.117], [-4.468, 0.0, 1.117], [-6.702, 1.464, 1.117], [-8.936, 0.0, 1.117], [-2.234, 1.464, 1.117], [-4.468, 4.912, 3.351], [-6.702, 3.188, 3.351], [-8.936, 4.912, 3.351], [-2.234, 3.188, 3.351], [-4.468, 0.0, 5.585], [-6.702, 1.464, 5.585], [-8.936, 0.0, 5.585], [-2.234, 1.464, 5.585], [-4.443, 4.881, 7.792], [-6.718, 3.212, 7.78], [-8.953, 4.923, 7.824], [-2.207, 3.155, 7.838], [-4.409, 0.072, 9.921], [-6.714, 1.371, 9.936], [-0.062, 6.356, 10.068], [-2.224, 1.525, 10.16], [-6.598, 3.294, 11.883], [-4.42, 4.986, 12.136], [0.002, 4.734, 12.206], [-2.28, 3.05, 12.567], [-1.161, 0.754, 14.597], [-6.645, 2.306, 14.619], [-4.398, 5.391, 14.709], [-8.456, 4.942, 14.898], [-2.908, 3.366, 15.173], [-2.026, 5.255, 15.996], [-7.986, 0.845, 15.988], [-4.889, 3.069, 16.059], [-6.577, 5.556, 16.421], [-3.74, 1.206, 16.455], [-0.761, 3.449, 16.5], [-7.422, 3.395, 16.824], [-1.453, 1.27, 17.011], [-4.398, 5.48, 17.044], [-2.879, 3.338, 17.57], [-8.85, 5.422, 17.569], [-5.878, 1.155, 17.568], [-8.123, 1.2, 18.232], [-2.149, 5.459, 18.27], [-5.132, 3.317, 18.283], [-6.462, 5.191, 18.591], [-3.474, 0.979, 18.622], [-0.489, 3.076, 18.622], [-1.013, 0.633, 19.433], [-6.987, 2.756, 19.399], [-3.996, 4.89, 19.441], [-8.298, 4.646, 19.752], [-5.329, 0.393, 19.736], [-2.322, 2.515, 19.77], [-7.569, 0.41, 20.426], [-4.585, 2.537, 20.438], [-1.61, 4.664, 20.445], [-6.076, 4.652, 20.979], [-3.089, 0.404, 20.995], [-0.111, 2.529, 20.997], [-0.843, 0.386, 21.674], [-6.795, 2.505, 21.647], [-3.827, 4.641, 21.679], [-8.465, 4.883, 21.983], [-5.484, 0.627, 21.972], [-2.507, 2.762, 21.99], [-7.939, 0.959, 22.836], [-4.972, 3.085, 22.84], [-1.988, 5.213, 22.847], [-6.621, 5.447, 23.135], [-3.648, 1.201, 23.139], [-0.668, 3.329, 23.15], [-1.396, 1.184, 23.838], [-7.356, 3.303, 23.831], [-4.38, 5.435, 23.838], [-8.842, 5.432, 24.385], [-5.867, 1.183, 24.371], [-2.889, 3.311, 24.384], [-8.114, 1.199, 25.07], [-5.142, 3.328, 25.072], [-2.154, 5.454, 25.08], [-6.464, 5.209, 25.37], [-3.473, 0.962, 25.368], [-0.493, 3.088, 25.383], [-1.015, 0.634, 26.238], [-6.978, 2.749, 26.238], [-3.996, 4.88, 26.234], [-8.288, 4.631, 26.572], [-5.315, 0.389, 26.524], [-2.331, 2.516, 26.545], [-7.562, 0.395, 27.229], [-4.582, 2.526, 27.214], [-1.6, 4.659, 27.23], [-6.084, 4.658, 27.758], [-3.085, 0.416, 27.765], [-0.123, 2.531, 27.8], [-0.836, 0.376, 28.465], [-6.811, 2.507, 28.474], [-3.844, 4.688, 28.472], [-8.461, 4.866, 28.827], [-5.47, 0.612, 28.764], [-2.515, 2.791, 28.781]]}, "structure_relaxed_in_r2scan": {"lattice_angstrom": [[0.0, 6.376, 0.0], [-8.936, 0.0, 0.0], [-0.829, 1.233, 45.908]], "species": ["Co", "Co", "Co", "Si", "Si", "Si", "Co", "Co", "Co", "Co", "Co", "Co", "Si", "Si", "Si", "Co", "Co", "Zn", "Te", "Zn", "Te", "Te", "Te", "Cd", "Cd", "Zn", "Te", "Zn", "Te", "Te", "Cd", "Te", "Cd", "Zn", "Te", "Zn", "Te", "Te", "Cd", "Te", "Cd", "Zn", "Te", "Zn", "Te", "Te", "Cd", "Te", "Cd", "Zn", "Te", "Zn", "Te", "Te", "Cd", "Te", "Cd", "Zn", "Te", "Zn", "Te", "Cd", "Te", "Te", "Cd", "Te", "Te", "Zn", "Zn", "Si", "Co", "Co", "Co", "Si", "Si", "Si", "Co", "Co", "Co", "Co", "Co", "Co", "Si", "Si", "Si", "Co", "Co", "Co", "Co", "Co", "Co", "Si", "Si", "Si", "Co", "Co", "Co", "Co", "Co", "Co", "Si", "Si", "Si", "Co", "Co", "Co", "Co", "Co", "Co", "Si", "Si", "Si", "Co", "Co", "Co", "Co", "Co", "Co", "Si", "Si", "Si", "Co", "Co", "Co", "Co", "Co", "Co", "Si", "Si", "Si", "Co", "Co", "Co", "Co", "Co", "Co", "Si", "Si", "Si", "Co", "Co", "Co"], "cartesian_positions_angstrom": [[-4.152, 1.879, -16.296], [-1.189, 3.988, -16.259], [-7.077, 6.021, -16.251], [-2.782, 6.34, -15.949], [-8.804, 2.116, -15.874], [-5.764, 4.162, -15.932], [-0.558, 6.32, -15.265], [-6.522, 2.034, -15.205], [-3.62, 4.152, -15.098], [-5.002, -0.018, -14.77], [-2.009, 2.139, -14.645], [-8.095, 4.214, -14.54], [-1.546, 4.412, -14.125], [-4.328, 2.072, -14.116], [-7.202, 6.386, -14.085], [-2.78, 6.267, -13.7], [-8.554, 1.706, -13.66], [-4.698, 4.953, -12.88], [-6.716, 3.01, -12.718], [-0.176, 5.761, -12.62], [-1.656, 1.577, -12.209], [-4.432, 4.992, -10.098], [-8.928, 4.976, -10.022], [-2.232, 3.299, -9.953], [-6.676, 3.348, -9.792], [-4.436, -0.003, -7.814], [-6.692, 1.427, -7.807], [-8.963, 0.023, -7.798], [-2.238, 1.482, -7.808], [-4.468, 4.912, -5.585], [-6.702, 3.188, -5.585], [-8.936, 4.912, -5.585], [-2.234, 3.188, -5.585], [-4.468, 0.0, -3.351], [-6.702, 1.464, -3.351], [-8.936, 0.0, -3.351], [-2.234, 1.464, -3.351], [-4.468, 4.912, -1.117], [-6.702, 3.188, -1.117], [-8.936, 4.912, -1.117], [-2.234, 3.188, -1.117], [-4.468, 0.0, 1.117], [-6.702, 1.464, 1.117], [-8.936, 0.0, 1.117], [-2.234, 1.464, 1.117], [-4.468, 4.912, 3.351], [-6.702, 3.188, 3.351], [-8.936, 4.912, 3.351], [-2.234, 3.188, 3.351], [-4.468, 0.0, 5.585], [-6.702, 1.464, 5.585], [-8.936, 0.0, 5.585], [-2.234, 1.464, 5.585], [-4.442, 4.879, 7.775], [-6.721, 3.215, 7.802], [-8.954, 4.919, 7.799], [-2.208, 3.156, 7.854], [-4.397, 0.066, 9.918], [-6.708, 1.358, 9.925], [-0.071, 6.352, 10.06], [-2.221, 1.525, 10.15], [-6.59, 3.305, 11.856], [-4.414, 4.988, 12.122], [0.014, 4.737, 12.147], [-2.269, 3.081, 12.587], [-1.144, 0.694, 14.536], [-6.678, 2.363, 14.587], [-4.362, 5.318, 14.718], [-8.442, 4.932, 14.93], [-2.875, 3.291, 15.202], [-2.022, 5.238, 15.944], [-7.98, 0.848, 15.948], [-4.892, 3.047, 16.033], [-6.559, 5.581, 16.402], [-3.785, 1.182, 16.446], [-0.768, 3.483, 16.535], [-7.382, 3.327, 16.862], [-1.44, 1.256, 16.962], [-4.385, 5.442, 17.058], [-2.886, 3.332, 17.589], [-8.833, 5.425, 17.58], [-5.881, 1.149, 17.595], [-8.134, 1.226, 18.186], [-2.158, 5.486, 18.218], [-5.142, 3.318, 18.26], [-6.463, 5.182, 18.583], [-3.478, 0.982, 18.613], [-0.496, 3.072, 18.631], [-1.021, 0.653, 19.4], [-6.994, 2.768, 19.396], [-3.991, 4.901, 19.428], [-8.29, 4.635, 19.756], [-5.322, 0.377, 19.741], [-2.329, 2.511, 19.775], [-7.576, 0.419, 20.415], [-4.594, 2.543, 20.444], [-1.612, 4.68, 20.436], [-6.074, 4.655, 20.984], [-3.093, 0.41, 20.996], [-0.115, 2.534, 21.013], [-0.838, 0.377, 21.652], [-6.794, 2.493, 21.643], [-3.825, 4.635, 21.674], [-8.471, 4.901, 21.992], [-5.488, 0.639, 21.981], [-2.518, 2.781, 21.998], [-7.942, 0.949, 22.834], [-4.977, 3.086, 22.842], [-1.994, 5.22, 22.844], [-6.636, 5.469, 23.151], [-3.665, 1.229, 23.158], [-0.691, 3.365, 23.17], [-1.403, 1.201, 23.836], [-7.368, 3.312, 23.834], [-4.388, 5.45, 23.849], [-8.851, 5.444, 24.405], [-5.874, 1.194, 24.39], [-2.898, 3.323, 24.404], [-8.129, 1.227, 25.072], [-5.158, 3.352, 25.081], [-2.169, 5.479, 25.083], [-6.469, 5.204, 25.39], [-3.474, 0.963, 25.394], [-0.499, 3.083, 25.409], [-1.018, 0.653, 26.248], [-6.984, 2.76, 26.256], [-3.996, 4.892, 26.254], [-8.287, 4.617, 26.601], [-5.308, 0.374, 26.553], [-2.327, 2.511, 26.583], [-7.555, 0.397, 27.248], [-4.583, 2.518, 27.238], [-1.597, 4.666, 27.252], [-6.085, 4.656, 27.772], [-3.072, 0.427, 27.791], [-0.134, 2.518, 27.84], [-0.817, 0.346, 28.481], [-6.809, 2.484, 28.496], [-3.859, 4.7, 28.51], [-8.465, 4.864, 28.863], [-5.456, 0.618, 28.815], [-2.532, 2.813, 28.825]]}}], "notes_on_the_results": {"notes": ["the search could add or remove atoms at the chemical potentials given, as if from a reservoir, and the interface energy includes what that gained; had the two crystals been their only source, with pure elements left over or the alloy's proportions shifted, the same cells would give 1.74 J/m², or less if those elements reacted in turn", "the learned potential has no spin; in r²SCAN the moments were started parallel, and some may have turned over; no other start was tried, though another order may lie lower, and the real crystal may be antiferromagnetic or nonmagnetic"]}, "run_times": ["structure search with the learned potential PET-MAD (142 atoms): 635 s on 16 vCPUs (Intel Xeon).", "r²SCAN relaxation in our DFT code (142 atoms): 598 s on 16 vCPUs (Intel Xeon).", "r²SCAN single point in our DFT code (142 atoms): 2,489 s on 60 vCPUs (AMD EPYC).", "r²SCAN relaxation of the bulk contact, strained and unstrained, in our DFT code (12 atoms): 290 s on 4 vCPUs (AMD EPYC)."]}